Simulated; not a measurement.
{"formula": "MgAgAu", "space_group": "Imm2", "property": "relaxed structure and formation energy", "method": {"name": "r²SCAN", "program": "dft", "known_error": "On alloys and other crystals with few anions or none in our tests, it missed measured formation enthalpies by 0.05 eV per atom and volumes by 1.5% on average. Its competing phases and elements may have used any of our builds. Put on one zero, their energies agreed within 0.13 meV per atom in nine of ten, but about one magnetic run in fifty ended in another state."}, "notes": ["The values with spin–orbit coupling rest on a further run, with no atom moved. All the others leave it out.", "The hull is built from a list of measured and predicted phases of these elements, in the same method. Most of those were relaxed by a learned potential and then loosely by DFT, which in a few left the potential's cell as it was.", "In our tests the cohesive energies of 22 transition metals missed by 0.4 eV per atom on average, and a compound carries its elements' errors in proportion.", "The states at the Fermi level are averaged over about 0.1 eV.", "The formation energy is relative to hcp Mg, fcc Ag and fcc Au."], "values": {"formation_energy_eV_per_atom": -0.335, "energy_above_hull_meV_per_atom": 72, "cohesive_energy_eV_per_atom": 3.0, "band_gap_eV": 0.0, "states_at_fermi_level_per_eV_per_atom": 0.29, "unenhanced_sommerfeld_coefficient_mJ_per_K2_per_mol_of_atoms": 0.69, "density_g_per_cm3": 10.37, "volume_Å3_per_atom": 17.57, "magnetic_order": "none", "formation_energy_with_spin_orbit_eV_per_atom": -0.338, "band_gap_with_spin_orbit_eV": 0.0, "states_at_fermi_level_with_spin_orbit_per_eV_per_atom": 0.29, "dimensions_of_bonding": 3, "is_polar": true, "nearest_neighbours_Å": {"Mg–Au": 2.81, "Mg–Ag": 2.86}, "neighbours": {"Mg": "5 Au (4 at 2.81 and 1 at 3.09 Å), 5 Ag (4 at 2.86 and 1 at 2.98 Å) and 2 Mg at 3.25 Å", "Ag": "5 Mg (4 at 2.86 and 1 at 2.98 Å), 5 Au (4 at 2.89 and 1 at 2.93 Å) and 2 Ag at 3.25 Å", "Au": "5 Mg (4 at 2.81 and 1 at 3.09 Å), 5 Ag (4 at 2.89 and 1 at 2.93 Å) and 2 Au at 3.25 Å"}, "lowest_mixture_of_other_formulas": [{"formula": "MgAu", "space_group": "Pm-3m", "share_of_atoms": 0.667, "formation_energy_eV_per_atom": -0.61, "structure_is_from": "the Materials Project"}, {"formula": "Ag", "share_of_atoms": 0.333}], "energy_above_that_mixture_meV_per_atom": 72}, "structure": {"cell": {"a": 3.246, "b": 3.608, "c": 8.999}, "sites": [["Mg", "2a", 0, 0, 0], ["Ag", "2a", 0, 0, 0.3311], ["Au", "2a", 0, 0, 0.6564]], "relaxed_in": "r²SCAN", "before_relaxation": {"source": "a calculated one from the Alexandria database", "space_group": "Imm2", "cell": {"a": 3.139, "b": 3.853, "c": 8.957}, "sites": [["Mg", "2a", 0, 0, 0], ["Ag", "2a", 0, 0, 0.3313], ["Au", "2a", 0, 0, 0.6576]]}}, "notes_on_the_results": {"notes": ["DFT reaches this structure both by itself and after a learned potential has taken the relaxation's first steps. No distortion of lower symmetry was looked for, except any that an order of spins or orbitals brings, so the crystal may be unstable against one.", "Another structure of this formula, one from Alexandria in space group Cmcm, lies 34 meV per atom below the crystal. That structure has a formation energy of −0.370 eV per atom and 17.4 Å³ per atom, and is listed with 6 atoms in its primitive cell. On its own mesh of k-points, that structure's gap is zero in r²SCAN.", "No lower state came from starting with parallel spins."]}, "run_times": {"relaxation_and_ground_state": ["The learned potential PET-MAD, first guess at the structure, which DFT may not use (3 atoms): 11 s on 4 vCPUs (AMD EPYC).", "r²SCAN single point, 5 runs (3 atoms): from 11 s (576 k-points, light settings) to 18 s (576 k-points, spin-polarised, light settings) on 4 vCPUs (Intel Xeon), summing to 67 s.", "r²SCAN relaxation, 2 runs (3 atoms): 12 s (243 k-points, 5 steps) and 49 s (864 k-points, 12 steps) on 4 vCPUs (Intel Xeon).", "r²SCAN relaxation (3 atoms, 3,969 k-points, 7 steps): 21 s on 16 vCPUs (Intel Xeon).", "r²SCAN single point with band energies (3 atoms, 864 k-points, bands at 598 k-points): 33 s on 4 vCPUs (Intel Xeon).", "r²SCAN single point with density of states (3 atoms, 3,087 k-points): 50 s on 4 vCPUs (Intel Xeon).", "r²SCAN+SOC single point with density of states (3 atoms, 3,087 k-points): 40 s on 16 vCPUs (Intel Xeon).", "Together these used 31 vCPU-minutes."]}}